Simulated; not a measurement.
{"series": "Wet etching by H₃PO₄, with 3 further water molecules: SiF₃ bound to N", "what_changes": "the group that leaves", "about": "These values are gathered from the members' own records, and the series may have further members that aren't given here. A pair of members is compared in the methods that have both. The methods disagree on it if two put it in opposite orders, each by more than any stated margin, and it's otherwise too close to tell if one is within that margin. Signs are counted likewise. A percentage is null where the mean size is within the margin. Agreement between methods doesn't show that they're right.", "quantities": [{"quantity": "the free-energy barrier at 25 °C, in kJ/mol, as the largest rise from the separate reactants, their complex or an intermediate", "methods_and_checks": ["Each cluster is a free molecule, whose name gives the bond that breaks after a dash, or as atoms 1 and 2 of its SMILES, and one step's rate isn't a film's etch rate. The functionals' values are def2-TZVPD single points by PySCF 2.15.1, in SMD water unless another continuum is named, on B3LYP-D4's structures, which a learned potential proposed, and with B3LYP-D4's vibrations. Any CCSD(T) is Psi4 1.11's DLPNO, with MP2's correction to the basis limit and ωB97M-V's solvation. The separate reactants are the cluster alone, and the etchant with its waters, each at 1 mol/L but for water, which is pure. Every method's barrier is along the path whose top is the lowest found by ωB97M-V, though it may start from a minimum beside that path, and every method's highest free energy is on that same path, which needn't be the lowest by the other methods. These calculations missed their check against measurements. ωB97M-V's barriers are 13 kJ/mol (17%) off on average for molecules in water, and order 49 of 53 clearly different pairs rightly, but its differences are about as far off as the measured ones are large. Against films' etch rates it's 27 kJ/mol (30%) off for Si, Ge and their compounds, and 44 (54%) too low for metals' oxides. It orders only 24 of 35 clear pairs of films rightly, and wrongly makes nitride faster than silica in dilute HF, and Ge slower than Si in H₂O₂."], "members": [{"member": "SiF₃–NH₂", "note": "Associative. Its record lists a doubt.", "ωB97M-V": 67.2, "PBE0-D3(BJ)": 67.2, "r²SCAN-D4": 65.6, "LC-ωPBE-D3(BJ)": 70.9, "ωB97M-V in C-PCM": 67.4}, {"member": "SiF₃–NHSiH₃", "note": "Associative.", "ωB97M-V": 43.8, "PBE0-D3(BJ)": 42.0, "r²SCAN-D4": 38.8, "LC-ωPBE-D3(BJ)": 47.2, "CCSD(T)": 43.4, "ωB97M-V in C-PCM": 44.0}, {"member": "SiF₃–N(SiH₃)₂", "note": "Associative.", "ωB97M-V": 44.0, "PBE0-D3(BJ)": 37.8, "r²SCAN-D4": 32.6, "LC-ωPBE-D3(BJ)": 36.0, "CCSD(T)": 60.4, "ωB97M-V in C-PCM": 47.8}, {"member": "SiF₃–NHSi(NH₂)₃", "note": "Associative.", "ωB97M-V": 36.0, "PBE0-D3(BJ)": 33.6, "r²SCAN-D4": 28.5, "LC-ωPBE-D3(BJ)": 36.7, "ωB97M-V in C-PCM": 38.9}, {"member": "SiF₃–NHSi(OH)₃", "note": "Associative. Its record lists a doubt.", "ωB97M-V": 34.3, "PBE0-D3(BJ)": 30.3, "r²SCAN-D4": 31.3, "LC-ωPBE-D3(BJ)": 37.4, "ωB97M-V in C-PCM": 41.3}, {"member": "SiF₃–NHSiF₃", "note": "Associative.", "ωB97M-V": 43.5, "PBE0-D3(BJ)": 45.2, "r²SCAN-D4": 37.9, "LC-ωPBE-D3(BJ)": 41.0, "ωB97M-V in C-PCM": 45.1}, {"member": "SiF₃–NHSi(CH₃)₃", "note": "Associative. Its record lists a doubt.", "ωB97M-V": 63.5, "PBE0-D3(BJ)": 63.4, "r²SCAN-D4": 62.1, "LC-ωPBE-D3(BJ)": 70.2, "ωB97M-V in C-PCM": 68.0}, {"member": "SiF₃–NHCH₃", "note": "Associative.", "ωB97M-V": 64.4, "PBE0-D3(BJ)": 62.9, "r²SCAN-D4": 64.0, "LC-ωPBE-D3(BJ)": 68.7, "ωB97M-V in C-PCM": 66.0}, {"member": "SiF₃–N(CH₃)₂", "note": "Associative. Its record lists a doubt.", "ωB97M-V": 67.3, "PBE0-D3(BJ)": 63.5, "r²SCAN-D4": 65.8, "LC-ωPBE-D3(BJ)": 71.3, "ωB97M-V in C-PCM": 70.8}, {"member": "SiF₃–N(CH₃)SiH₃", "note": "Associative. Its record lists a doubt.", "ωB97M-V": 49.1, "PBE0-D3(BJ)": 41.9, "r²SCAN-D4": 42.9, "LC-ωPBE-D3(BJ)": 49.7, "ωB97M-V in C-PCM": 51.6}, {"member": "SiF₃–NHBH₂", "note": "Associative.", "ωB97M-V": 62.0, "PBE0-D3(BJ)": 56.3, "r²SCAN-D4": 50.1, "LC-ωPBE-D3(BJ)": 56.5, "ωB97M-V in C-PCM": 71.3}], "agreement": {"margin": 4.0, "all methods": {"on_each_member's_sign": {"agree": 11, "disagree": 0}, "on_each_pair's_order": {"agree": 34, "disagree": 2, "too_close_to_tell": 19}}, "PBE0-D3(BJ) against ωB97M-V": {"on_each_member's_sign": {"agree": 11, "disagree": 0}, "on_each_pair's_order": {"agree": 41, "disagree": 0, "too_close_to_tell": 14}, "mean_difference": -2.82, "mean_absolute_difference_as_percent_of_the_mean_size": 6.0, "mean_absolute_difference_in_changes_between_members_as_percent_of_their_mean_size": 22.7}, "r²SCAN-D4 against ωB97M-V": {"on_each_member's_sign": {"agree": 11, "disagree": 0}, "on_each_pair's_order": {"agree": 42, "disagree": 0, "too_close_to_tell": 13}, "mean_difference": -5.05, "mean_absolute_difference_as_percent_of_the_mean_size": 9.7, "mean_absolute_difference_in_changes_between_members_as_percent_of_their_mean_size": 31.1}, "LC-ωPBE-D3(BJ) against ωB97M-V": {"on_each_member's_sign": {"agree": 11, "disagree": 0}, "on_each_pair's_order": {"agree": 39, "disagree": 0, "too_close_to_tell": 16}, "mean_difference": 0.955, "mean_absolute_difference_as_percent_of_the_mean_size": 7.4, "mean_absolute_difference_in_changes_between_members_as_percent_of_their_mean_size": 34.4}, "ωB97M-V in C-PCM against ωB97M-V": {"on_each_member's_sign": {"agree": 11, "disagree": 0}, "on_each_pair's_order": {"agree": 38, "disagree": 0, "too_close_to_tell": 17}, "mean_difference": 3.37, "mean_absolute_difference_as_percent_of_the_mean_size": 6.5, "mean_absolute_difference_in_changes_between_members_as_percent_of_their_mean_size": 21.2}, "CCSD(T) against ωB97M-V": {"on_each_member's_sign": {"agree": 2, "disagree": 0}, "on_each_pair's_order": {"agree": 0, "disagree": 0, "too_close_to_tell": 1}, "mean_difference": 8.0, "mean_absolute_difference_as_percent_of_the_mean_size": 19.1, "mean_absolute_difference_in_changes_between_members_as_percent_of_their_mean_size": null}}}, {"quantity": "the path's highest free energy above the separate reactants at 25 °C, in kJ/mol", "methods_and_checks": ["Each cluster is a free molecule, whose name gives the bond that breaks after a dash, or as atoms 1 and 2 of its SMILES, and one step's rate isn't a film's etch rate. The functionals' values are def2-TZVPD single points by PySCF 2.15.1, in SMD water unless another continuum is named, on B3LYP-D4's structures, which a learned potential proposed, and with B3LYP-D4's vibrations. Any CCSD(T) is Psi4 1.11's DLPNO, with MP2's correction to the basis limit and ωB97M-V's solvation. The separate reactants are the cluster alone, and the etchant with its waters, each at 1 mol/L but for water, which is pure. Every method's barrier is along the path whose top is the lowest found by ωB97M-V, though it may start from a minimum beside that path, and every method's highest free energy is on that same path, which needn't be the lowest by the other methods. These calculations missed their check against measurements. ωB97M-V's barriers are 13 kJ/mol (17%) off on average for molecules in water, and order 49 of 53 clearly different pairs rightly, but its differences are about as far off as the measured ones are large. Against films' etch rates it's 27 kJ/mol (30%) off for Si, Ge and their compounds, and 44 (54%) too low for metals' oxides. It orders only 24 of 35 clear pairs of films rightly, and wrongly makes nitride faster than silica in dilute HF, and Ge slower than Si in H₂O₂."], "members": [{"member": "SiF₃–NH₂", "ωB97M-V": 31.2, "PBE0-D3(BJ)": 27.2, "r²SCAN-D4": 23.9, "LC-ωPBE-D3(BJ)": 31.4, "ωB97M-V in C-PCM": 32.8}, {"member": "SiF₃–NHSiH₃", "ωB97M-V": 29.7, "PBE0-D3(BJ)": 31.4, "r²SCAN-D4": 25.7, "LC-ωPBE-D3(BJ)": 32.9, "CCSD(T)": 39.4, "ωB97M-V in C-PCM": 34.5}, {"member": "SiF₃–N(SiH₃)₂", "ωB97M-V": 44.0, "PBE0-D3(BJ)": 37.8, "r²SCAN-D4": 32.6, "LC-ωPBE-D3(BJ)": 36.0, "CCSD(T)": 60.4, "ωB97M-V in C-PCM": 47.8}, {"member": "SiF₃–NHSi(NH₂)₃", "ωB97M-V": 9.2, "PBE0-D3(BJ)": 4.0, "r²SCAN-D4": 1.2, "LC-ωPBE-D3(BJ)": 7.9, "ωB97M-V in C-PCM": 19.1}, {"member": "SiF₃–NHSi(OH)₃", "ωB97M-V": 32.6, "PBE0-D3(BJ)": 23.8, "r²SCAN-D4": 20.4, "LC-ωPBE-D3(BJ)": 25.5, "ωB97M-V in C-PCM": 41.3}, {"member": "SiF₃–NHSiF₃", "ωB97M-V": 27.8, "PBE0-D3(BJ)": 31.4, "r²SCAN-D4": 20.5, "LC-ωPBE-D3(BJ)": 30.9, "ωB97M-V in C-PCM": 39.1}, {"member": "SiF₃–NHSi(CH₃)₃", "ωB97M-V": 32.8, "PBE0-D3(BJ)": 31.8, "r²SCAN-D4": 28.0, "LC-ωPBE-D3(BJ)": 33.3, "ωB97M-V in C-PCM": 36.7}, {"member": "SiF₃–NHCH₃", "ωB97M-V": 34.1, "PBE0-D3(BJ)": 28.9, "r²SCAN-D4": 26.7, "LC-ωPBE-D3(BJ)": 35.3, "ωB97M-V in C-PCM": 32.0}, {"member": "SiF₃–N(CH₃)₂", "ωB97M-V": 35.9, "PBE0-D3(BJ)": 31.1, "r²SCAN-D4": 21.4, "LC-ωPBE-D3(BJ)": 36.8, "ωB97M-V in C-PCM": 36.1}, {"member": "SiF₃–N(CH₃)SiH₃", "ωB97M-V": 35.5, "PBE0-D3(BJ)": 38.9, "r²SCAN-D4": 33.5, "LC-ωPBE-D3(BJ)": 38.4, "ωB97M-V in C-PCM": 35.1}, {"member": "SiF₃–NHBH₂", "ωB97M-V": 62.0, "PBE0-D3(BJ)": 56.3, "r²SCAN-D4": 50.1, "LC-ωPBE-D3(BJ)": 56.5, "ωB97M-V in C-PCM": 71.3}], "agreement": {"margin": 4.0, "all methods": {"on_each_member's_sign": {"agree": 10, "disagree": 0, "too_close_to_tell": 1}, "on_each_pair's_order": {"agree": 22, "disagree": 11, "too_close_to_tell": 22}}, "PBE0-D3(BJ) against ωB97M-V": {"on_each_member's_sign": {"agree": 10, "disagree": 0, "too_close_to_tell": 1}, "on_each_pair's_order": {"agree": 29, "disagree": 1, "too_close_to_tell": 25}, "mean_difference": -2.93, "mean_absolute_difference_as_percent_of_the_mean_size": 13.2, "mean_absolute_difference_in_changes_between_members_as_percent_of_their_mean_size": 37.0}, "r²SCAN-D4 against ωB97M-V": {"on_each_member's_sign": {"agree": 10, "disagree": 0, "too_close_to_tell": 1}, "on_each_pair's_order": {"agree": 31, "disagree": 1, "too_close_to_tell": 23}, "mean_difference": -8.25, "mean_absolute_difference_as_percent_of_the_mean_size": 24.2, "mean_absolute_difference_in_changes_between_members_as_percent_of_their_mean_size": 35.1}, "LC-ωPBE-D3(BJ) against ωB97M-V": {"on_each_member's_sign": {"agree": 11, "disagree": 0}, "on_each_pair's_order": {"agree": 28, "disagree": 1, "too_close_to_tell": 26}, "mean_difference": -0.9, "mean_absolute_difference_as_percent_of_the_mean_size": 9.0, "mean_absolute_difference_in_changes_between_members_as_percent_of_their_mean_size": 35.7}, "ωB97M-V in C-PCM against ωB97M-V": {"on_each_member's_sign": {"agree": 11, "disagree": 0}, "on_each_pair's_order": {"agree": 27, "disagree": 1, "too_close_to_tell": 27}, "mean_difference": 4.64, "mean_absolute_difference_as_percent_of_the_mean_size": 14.9, "mean_absolute_difference_in_changes_between_members_as_percent_of_their_mean_size": 42.2}, "CCSD(T) against ωB97M-V": {"on_each_member's_sign": {"agree": 2, "disagree": 0}, "on_each_pair's_order": {"agree": 1, "disagree": 0}, "mean_difference": 13.0, "mean_absolute_difference_as_percent_of_the_mean_size": 35.4, "mean_absolute_difference_in_changes_between_members_as_percent_of_their_mean_size": 46.9}}}, {"quantity": "the free energy of the whole reaction with the neutral reagent, between separate molecules with no explicit water at 25 °C, in kJ/mol", "methods_and_checks": ["Each cluster is a free molecule, whose name gives the bond that breaks after a dash, or as atoms 1 and 2 of its SMILES, and one step's rate isn't a film's etch rate. The functionals' values are def2-TZVPD single points by PySCF 2.15.1, in SMD water unless another continuum is named, on B3LYP-D4's structures, which a learned potential proposed, and with B3LYP-D4's vibrations. Any CCSD(T) is Psi4 1.11's DLPNO, with MP2's correction to the basis limit and ωB97M-V's solvation. The separate reactants are the cluster alone, and the etchant with its waters, each at 1 mol/L but for water, which is pure.", "Against eight measured equilibria, ωB97M-V's net reactions are 28 kJ/mol (109%) too favourable for the four in which HF replaces a borate's OH, and 6 (47%) off on average for the rest."], "members": [{"member": "SiF₃–NH₂", "ωB97M-V": -6.7, "PBE0-D3(BJ)": -5.2, "r²SCAN-D4": -9.7, "LC-ωPBE-D3(BJ)": -4.1, "CCSD(T)": -10.6, "ωB97M-V in C-PCM": -12.3}, {"member": "SiF₃–NHSiH₃", "ωB97M-V": -6.0, "PBE0-D3(BJ)": -4.5, "r²SCAN-D4": -9.4, "LC-ωPBE-D3(BJ)": -3.5, "CCSD(T)": -8.1, "ωB97M-V in C-PCM": -10.7}, {"member": "SiF₃–N(SiH₃)₂", "ωB97M-V": -13.8, "PBE0-D3(BJ)": -12.5, "r²SCAN-D4": -17.3, "LC-ωPBE-D3(BJ)": -10.6, "CCSD(T)": -16.5, "ωB97M-V in C-PCM": -17.0}, {"member": "SiF₃–NHSi(NH₂)₃", "ωB97M-V": 5.8, "PBE0-D3(BJ)": 7.6, "r²SCAN-D4": 3.3, "LC-ωPBE-D3(BJ)": 9.0, "CCSD(T)": 1.1, "ωB97M-V in C-PCM": -0.1}, {"member": "SiF₃–NHSi(OH)₃", "ωB97M-V": -6.9, "PBE0-D3(BJ)": -5.9, "r²SCAN-D4": -9.3, "LC-ωPBE-D3(BJ)": -5.2, "CCSD(T)": -9.8, "ωB97M-V in C-PCM": -9.8}, {"member": "SiF₃–NHSiF₃", "ωB97M-V": -27.8, "PBE0-D3(BJ)": -26.3, "r²SCAN-D4": -29.0, "LC-ωPBE-D3(BJ)": -27.1, "CCSD(T)": -28.9, "ωB97M-V in C-PCM": -31.8}, {"member": "SiF₃–NHSi(CH₃)₃", "ωB97M-V": 5.7, "PBE0-D3(BJ)": 7.9, "r²SCAN-D4": 2.7, "LC-ωPBE-D3(BJ)": 9.9, "CCSD(T)": 1.3, "ωB97M-V in C-PCM": -0.8}, {"member": "SiF₃–NHCH₃", "ωB97M-V": -14.0, "PBE0-D3(BJ)": -12.5, "r²SCAN-D4": -17.3, "LC-ωPBE-D3(BJ)": -10.9, "CCSD(T)": -17.5, "ωB97M-V in C-PCM": -13.7}, {"member": "SiF₃–N(CH₃)₂", "ωB97M-V": -23.5, "PBE0-D3(BJ)": -22.6, "r²SCAN-D4": -27.3, "LC-ωPBE-D3(BJ)": -20.3, "CCSD(T)": -26.6, "ωB97M-V in C-PCM": -17.9}, {"member": "SiF₃–N(CH₃)SiH₃", "ωB97M-V": -10.2, "PBE0-D3(BJ)": -10.2, "r²SCAN-D4": -14.1, "LC-ωPBE-D3(BJ)": -8.3, "CCSD(T)": -12.1, "ωB97M-V in C-PCM": -13.0}, {"member": "SiF₃–NHBH₂", "ωB97M-V": -30.7, "PBE0-D3(BJ)": -30.2, "r²SCAN-D4": -34.2, "LC-ωPBE-D3(BJ)": -30.2, "CCSD(T)": -32.2, "ωB97M-V in C-PCM": -35.6}], "agreement": {"margin": 4.0, "all methods": {"on_each_member's_sign": {"agree": 8, "disagree": 0, "too_close_to_tell": 3}, "on_each_pair's_order": {"agree": 39, "disagree": 0, "too_close_to_tell": 16}}, "PBE0-D3(BJ) against ωB97M-V": {"on_each_member's_sign": {"agree": 11, "disagree": 0}, "on_each_pair's_order": {"agree": 44, "disagree": 0, "too_close_to_tell": 11}, "mean_difference": 1.25, "mean_absolute_difference_as_percent_of_the_mean_size": 9.1, "mean_absolute_difference_in_changes_between_members_as_percent_of_their_mean_size": 4.9}, "r²SCAN-D4 against ωB97M-V": {"on_each_member's_sign": {"agree": 9, "disagree": 0, "too_close_to_tell": 2}, "on_each_pair's_order": {"agree": 44, "disagree": 0, "too_close_to_tell": 11}, "mean_difference": -3.05, "mean_absolute_difference_as_percent_of_the_mean_size": 22.2, "mean_absolute_difference_in_changes_between_members_as_percent_of_their_mean_size": 6.0}, "LC-ωPBE-D3(BJ) against ωB97M-V": {"on_each_member's_sign": {"agree": 10, "disagree": 0, "too_close_to_tell": 1}, "on_each_pair's_order": {"agree": 45, "disagree": 0, "too_close_to_tell": 10}, "mean_difference": 2.44, "mean_absolute_difference_as_percent_of_the_mean_size": 17.7, "mean_absolute_difference_in_changes_between_members_as_percent_of_their_mean_size": 9.3}, "CCSD(T) against ωB97M-V": {"on_each_member's_sign": {"agree": 9, "disagree": 0, "too_close_to_tell": 2}, "on_each_pair's_order": {"agree": 43, "disagree": 0, "too_close_to_tell": 12}, "mean_difference": -2.89, "mean_absolute_difference_as_percent_of_the_mean_size": 21.0, "mean_absolute_difference_in_changes_between_members_as_percent_of_their_mean_size": 9.9}, "ωB97M-V in C-PCM against ωB97M-V": {"on_each_member's_sign": {"agree": 9, "disagree": 0, "too_close_to_tell": 2}, "on_each_pair's_order": {"agree": 40, "disagree": 0, "too_close_to_tell": 15}, "mean_difference": -3.15, "mean_absolute_difference_as_percent_of_the_mean_size": 30.7, "mean_absolute_difference_in_changes_between_members_as_percent_of_their_mean_size": 25.4}}}]}